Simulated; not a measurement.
{"formula": "Sc3Rh4Sn", "space_group": "R-3m", "property": "orbital make-up of the electronic states", "method": {"name": "r²SCAN, with Löwdin's projections of the states", "program": "our DFT code", "known_error": "In our tests on 61 crystals, our DFT code and VASP agreed within 0.05 eV on a centre and 1 point on a share nine times in ten, but another choice of orbitals often changes a share by 10 to 60% of itself, and typically moves a centre by 0.1 eV, or by 0.3 for an early metal's d and 0.7 for a metal's p."}, "notes": ["Our DFT code projects the states on free atoms' orbitals, made orthogonal by Löwdin's method, and our own script averages over energy, so counts and shares are approximate.", "A shell's centre is the mean energy of the middle 80% of its filled states, over all its element's atoms, and its marks are the means around their 10% and 90% points. Its count includes its share of the bonds, so a formally empty shell has one too.", "Energies are from the Fermi level, and states are counted down to −12 eV, or −17 for Sc 3d, Sn 5s and Sn 5p. A shell may have gaps between its marks, so its centre is a mean and needn't be a level. Weight in a distant band can pull a mark far out, and the centre too.", "Densities of states are of both spins, and are converged to about 5%, except beside narrow peaks and in dips. Those at the Fermi level are averaged over about 0.1 eV, so beside a steep edge they take in its tail.", "The rest of the states lies in shells that aren't named, such as most elements' outer s, or in no orbital, as between the atoms. Most metals' empty p shells aren't projected on, so their neighbours' counts and shares take in part of that weight.", "The d shell of Sc is wide enough to take in part of the neighbours' states, so its weight in the filled states and at the Fermi level can be too high.", "These states are calculated without spin–orbit coupling, which would split Sn 5p."], "values": {"filled_shells": {"Sc 3d": {"electrons_per_atom": 1.8, "centre_eV": -2.85, "lower_mark_eV": -4.7, "upper_mark_eV": -0.8}, "Rh 4d": {"electrons_per_atom": 8.4, "centre_eV": -3.01, "lower_mark_eV": -4.4, "upper_mark_eV": -1.8}, "Sn 5s": {"electrons_per_atom": 1.3, "centre_eV": -8.77, "lower_mark_eV": -9.7, "upper_mark_eV": -3.4}, "Sn 5p": {"electrons_per_atom": 2.9, "centre_eV": -4.09, "lower_mark_eV": -5.7, "upper_mark_eV": -0.9}}, "states_at_the_fermi_level_per_eV_per_atom": 0.76, "mean_states_per_eV_per_atom_in_ranges_from_the_fermi_level": {"−1.5 to 0 eV": 0.35, "−0.3 to 0 eV": 0.41, "0 to 0.3 eV": 0.74, "0 to 1.5 eV": 0.71}, "shares_at_the_fermi_level_percent": {"Rh 4d": 56, "Sc 3d": 18, "Sn 5p": 12, "the rest": 14}, "states_at_the_fermi_level_per_eV_per_atom_of_its_element": {"Sc 3d": 0.36, "Rh 4d": 0.86, "Sn 5s": 0.023, "Sn 5p": 0.74}}, "structure": {"cell": {"a": 4.53, "c": 22.257}, "sites": [["Sc", "3a", 0, 0, 0], ["Sc", "6c", 0, 0, 0.2482], ["Rh", "6c", 0, 0, 0.1232], ["Rh", "6c", 0, 0, 0.3744], ["Sn", "3b", 0, 0, 0.5]], "relaxed_in": "r²SCAN", "starting_structure": "a calculated one from the Alexandria database"}, "ground_state": {"method": "r²SCAN", "program": "our DFT code", "energy_above_hull_meV_per_atom": 17, "magnetic_order": "none"}, "notes_on_the_results": {"notes": ["Within 1.5 eV of the Fermi level the density of states, per eV and atom and averaged over about 0.1 eV, is highest (1.09) at the upper end of that range. Within 1.5 eV of the Fermi level it is lowest (0.099) at −0.35 eV."]}, "run_times": {"this_property": ["Our DFT code, r²SCAN single point with density of states, 2 runs (8 atoms, 17×17×17 k-mesh for the density of states, spin-polarised): 67 s (9×9×9 k-mesh) and 3.2 min (14×14×14 k-mesh) on 16 vCPUs (AMD EPYC)."]}}